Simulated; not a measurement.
{"formula": "La6MnGe2S14", "space_group": "P3", "property": "vacancy", "of": {"defect": "Mn vacancy", "charge": 0}, "method": {"name": "r²SCAN supercell, relaxed in a fixed cell", "program": "dft", "known_error": "In 25 pure metals the vacancy's energy was 0.3 eV from the measured one on average and up to 1.1 eV off, and five vacancies other than O's in compounds with a gap were 0.2 to 1.1 eV too low; no alloy or metallic compound was checked, and of magnetic compounds only two oxides, whose O vacancies were 0.3 and 0.9 eV too high."}, "notes": ["It is in an antiferromagnetic supercell of 92 atoms that repeats every 11.9 Å.", "In the compound the chemical potential of Mn is at most its element's, and wherever it is lower, the vacancy costs less by as much.", "Only the neutral defect was calculated, though in a crystal with a gap a charged one may cost less.", "The remaining notes are on the crystal's structure and ground state.", "r²SCAN can choose the wrong magnetic order, or give one to a crystal that really has none."], "caution": "Some of these results are doubtful; see the notes after them.", "structure": {"cell": {"a": 10.392, "c": 5.843}, "sites": [["La", "3d", 0.1245, 0.3567, 0], ["La", "3d", 0.3563, 0.2307, 0.5061], ["Mn", "1a", 0, 0, 0.2395], ["Ge", "1b", "1/3", "2/3", 0.5827], ["Ge", "1c", "2/3", "1/3", 0.0909], ["S", "1b", "1/3", "2/3", 0.2103], ["S", "1c", "2/3", "1/3", 0.7178], ["S", "3d", 0.0864, 0.2436, 0.4753], ["S", "3d", 0.1089, 0.5883, 0.732], ["S", "3d", 0.2435, 0.1595, 0], ["S", "3d", 0.5216, 0.1084, 0.2381]], "relaxed_in": "r²SCAN", "starting_structure": "a guess, made by putting other elements into another crystal's structure, and relaxing or resizing it with learned potentials"}, "values": {"formation_energy_with_its_atom_put_in_its_element_eV": 2.97, "the_same_with_no_atom_moved_eV": 4.29, "element_as": "antiferromagnetic δ-Mn (space group Im-3m, lower in r²SCAN than its usual form)", "change_of_net_moment_muB": 3.0}, "ground_state": {"method": "r²SCAN", "program": "dft", "energy_above_hull_meV_per_atom": 0, "magnetic_order": "antiferromagnetic"}, "notes_on_the_results": {"notes": ["In the unrelaxed cell, electrons or holes crowd the bands, for which our own rough estimate has taken 0.29 eV off. Without such corrections, relaxing gains 1.61 eV.", "Relaxing moves the nearest atoms: 6 S by 0.20 Å outwards on average.", "The crystal's gap in r²SCAN is 1.79 eV, and the vacancy leaves 2.0 empty states in it, about 0.4 eV above the valence band. Further empty levels lie down to about 0.2 eV under the conduction band.", "A learned potential (PET-OMat) gave DFT its first guess, and found no other low minimum by pushing the atoms around this vacancy. Six further starting structures for DFT had a new bond between two of the vacancy's anions, or one anion moved into the empty site. Those gave no clearly lower form. Also relaxed: the same site from a starting structure with an anion in the empty site, 0.02 eV higher (its largest move is S's 0.25 Å); the same site from a starting structure with bonded anions, 1.09 eV higher (its largest move is S's 0.92 Å and its shortest new contact is S–S at 2.11 Å); the same site from a starting structure with bonded anions, 1.15 eV higher (its largest move is S's 0.78 Å and its shortest new contact is S–S at 2.10 Å); the same site from a starting structure with bonded anions, 1.19 eV higher; the same site from a starting structure with bonded anions, 1.25 eV higher.", "The remaining notes are on the crystal's structure and ground state.", "Without a U, the gap in r²SCAN of a compound with moments on an open d shell can be several times too narrow."]}, "run_times": {"this_property": ["The learned potential PET-OMat, relaxations of a supercell with a vacancy (91 atoms, 1 defect position): 46 s on 16 vCPUs (AMD EPYC).", "r²SCAN relaxation in a fixed cell, 8 runs (4 k-points, spin-polarised): from 1.9 min (92 atoms, 5 steps) to 19 min (91 atoms, 20 steps) on 16 vCPUs (Intel Xeon), summing to 49 min.", "r²SCAN single point, 5 runs (spin-polarised): from 29 s (46 atoms, 8 k-points) to 5.7 min (91 atoms, 8 k-points) on 16 vCPUs (Intel Xeon), summing to 10 min.", "Together these used 16 vCPU-hours.", "Its runs, timed or not, include those on the perfect crystal, but not any shared ones behind its element's energy."]}}